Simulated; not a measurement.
{"formula": "TlCrGe2Cl8", "space_group": "P-3", "property": "Bader charges", "method": {"name": "r²SCAN+U+rVV10 (U = 1 eV on Cr), with Bader's analysis of the density", "program": "our DFT code", "known_error": "In our tests on over 100 crystals, our DFT code's and VASP's mean charges of an element differed by 0.01 e in the median, and by about 0.3 e at most, in perchlorates, where our DFT code's match a calculation with all the electrons."}, "notes": ["A Bader charge is not an oxidation state: in a salt it's usually smaller, and in an alloy it also counts how the atoms share the space.", "Our own script averages the atoms' charges, and gives any maximum of the density on a bond between two like atoms of a non-metal or metalloid to those atoms.", "The values leave out spin–orbit coupling.", "The remaining notes are on the crystal's structure and ground state.", "In our tests on five chlorides and bromides, the gap in r²SCAN with a U was up to 1.5 eV too narrow.", "r²SCAN+U+rVV10 can choose the wrong magnetic order, or give one to a crystal that really has none."], "caution": "The crystal's structure or ground state is in some doubt; see the notes after the results.", "structure": {"cell": {"a": 6.517, "c": 8.126}, "sites": [["Tl", "1a", 0, 0, 0], ["Cr", "1b", 0, 0, 0.5], ["Ge", "2d", "1/3", "2/3", 0.3334], ["Cl", "2d", "1/3", "2/3", 0.0571], ["Cl", "6g", 0.0743, 0.3222, 0.6697]], "relaxed_in": "r²SCAN+U+rVV10 (U = 1 eV on Cr)", "starting_structure": "a calculated one from the Alexandria database"}, "values": {"mean_charges_e": {"Tl": 0.81, "Cr": 1.65, "Ge": 1.19, "Cl": -0.6}, "mean_basin_volumes_Å3": {"Tl": 31.2, "Cr": 9.0, "Ge": 18.2, "Cl": 27.8}}, "ground_state": {"method": "r²SCAN+U+rVV10", "program": "our DFT code", "energy_above_hull_meV_per_atom": 40, "magnetic_order": "ferromagnetic", "kind_of_order_is_decided_in_this_method": false}, "notes_on_the_results": {"notes": ["The remaining notes are on the crystal's structure and ground state.", "The crystal's relaxation began in space group P-1 with 12 atoms in the primitive cell, and ended within 0.03 Å of the higher symmetry of space group P-3.", "The magnetic order is undecided, since the lowest states are too close to rank with confidence.", "The gap depends on the order: in r²SCAN+U+rVV10 and on the same k-points, another state, with opposed spins and no net moment, has a gap that is 0.14 eV wider."]}, "run_times": {"this_property": ["Our DFT code, r²SCAN+U+rVV10 single point with Bader charges (12 atoms, 144 k-points, spin-polarised): 81 s on 16 vCPUs (Intel Xeon)."]}}